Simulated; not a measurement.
{"material": "Ru on β-Ga₂O₃(100)", "family": "contacts to zinc oxide and gallium oxide", "design": {"semiconductor": "beta-Ga2O3", "face": "(100)", "contact": "Ru"}, "name": "Ru on β-Ga₂O₃(100)", "semiconductor": "beta-Ga2O3", "semiconductor_face": "(100)", "contact": "Ru", "contact_structure": "hcp", "contact_space_group": "P6_3/mmc", "spin": "none, so any magnetic order is left out", "terminating_element": null, "segregated_element": null, "method": "Periodic cells of alternating semiconductor and contact, each with two interfaces and its own orientation of the contact, which takes the strain. The learned potential PET-MAD chose each cell's endings and arrangement. The DFT code then relaxed all but the semiconductor's middle in r²SCAN (PAW, 480 eV). A barrier joins r²SCAN's Fermi level to the bulk's HSE06 band edges through the electrostatic potential in that middle. It and the interface energy are means of the cell's two interfaces. The interface energy is against the bulk semiconductor and the strained contact, whose strain energy is the learned potential's, at the chemical potentials given, which are in the middle of any range that is left free, and against the pure element for any added atoms. That with no reservoir has each cell at the potentials that favour it least, of those that the two crystals allow. A relaxation has settled once its forces are under 0.12 eV/Å and the next step promises under 0.03 eV, or once they are under 0.35 eV/Å and two steps have gained under 0.03 eV.", "check_against_measurements": {"summary": "This method failed its comparison with measurements on such contacts. Against published electron barriers of 28 contacts on ZnO and β-Ga₂O₃, it was 0.57 eV off (root mean square), and 0.28 eV too low on average. The difference between two contacts was 0.75 eV off, which is worse than the 0.25 eV of predicting none, as it makes barriers vary with the metal far more than measured ones do. Compounds and interface energies are unchecked. That comparison came before the search was made to favour stoichiometric faces, and a rerun of most of its cases was still worse than predicting none. The calculated gaps of ZnO and β-Ga₂O₃ are only 2.50 and 4.19 eV, against a measured 3.35 (as quoted in Allen's thesis, University of Canterbury, 2008) and 4.88 (as quoted by Mock et al., Physical Review B 96, 245205, 2017), so hole barriers are probably too low. So these values are this method's, and aren't known to be a real contact's.", "properties": {}}, "notes": ["with one cell, the barrier is that of the arrangement found, and another search could give a different one", "every interface is clean and at 0 K; the search lets the outer 3 to 4 Å of each crystal mix, which for a reactive metal can take up most or all of the contact, as that may be only 11 Å thick", "the search is short and can miss the lowest arrangement, and the barriers have no image lowering or band bending", "the k-mesh is shifted to leave out the zone's centre, so states at a band's very edge aren't sampled; a negative barrier means that the Fermi level lies in the band, and its size is rough", "in choosing the cells, any more or less O than a stoichiometric face has was priced at whichever end of the semiconductor's range of chemical potentials favours it least"], "caution": "Some of these results are doubtful; see the notes after them.", "electron_barrier_eV": 0.36, "hole_barrier_eV": 3.83, "hse06_band_gap_eV": 4.19, "interface_energy_J_per_m2": 3.18, "interface_energy_with_no_reservoir_J_per_m2": 3.18, "values_are": "means over the cells", "cells_without_a_result": 0, "barrier_standard_error_eV": 0.27, "barrier_standard_error_is": "from the 0.27 eV by which such a contact's cells usually scatter", "chemical_potentials_against_the_elements_eV": {"Ga": -2.61, "O": -1.74, "Ru": 0.0}, "cells": [{"contact_face": "(10-10)", "contact_strains_percent": [4.5, -2.3], "area_angstrom2": 70.6, "formula": "Ga64O96Ru72", "electron_barrier_eV": 0.36, "hole_barrier_eV": 3.83, "interface_energy_J_per_m2": 3.18, "k_mesh": [4, 4, 1], "largest_force_eV_per_angstrom": 0.079, "relaxation_settled": true, "thickest_mixed_layer_angstrom": 0.0, "contact_atoms": 72, "contact_atoms_over_3.6_angstrom_from_the_semiconductors": 48, "structure_from_the_learned_potential": {"lattice_angstrom": [[6.077, 5.808, 0.0], [-6.077, 5.808, 0.0], [-4.052, 1.92, 38.482]], "species": ["Ru", "Ru", "Ru", "Ru", "Ru", "Ru", "Ru", "Ru", "Ru", "Ru", "Ru", "Ru", "Ru", "Ru", "Ru", "Ru", "Ru", "Ru", "Ru", "Ru", "Ru", "Ru", "Ru", "Ru", "O", "O", "O", "O", "O", "Ga", "O", "Ga", "Ga", "O", "O", "Ga", "Ga", "Ga", "Ga", "Ga", "O", "O", "O", "O", "O", "O", "O", "O", "Ga", "Ga", "Ga", "Ga", "Ga", "Ga", "Ga", "Ga", "O", "O", "O", "O", "O", "O", "O", "O", "O", "O", "O", "O", "O", "O", "O", "O", "Ga", "Ga", "Ga", "Ga", "Ga", "Ga", "Ga", "Ga", "O", "O", "O", "O", "O", "O", "O", "O", "Ga", "Ga", "Ga", "Ga", "Ga", "Ga", "Ga", "Ga", "O", "O", "O", "O", "O", "O", "O", "O", "O", "O", "O", "O", "O", "O", "O", "O", "Ga", "Ga", "Ga", "Ga", "Ga", "Ga", "Ga", "Ga", "O", "O", "O", "O", "O", "O", "O", "O", "Ga", "Ga", "Ga", "Ga", "Ga", "Ga", "Ga", "Ga", "O", "O", "O", "O", "O", "O", "O", "O", "O", "O", "O", "O", "O", "O", "O", "O", "Ga", "Ga", "Ga", "Ga", "Ga", "Ga", "Ga", "Ga", "O", "O", "O", "O", "O", "O", "O", "O", "Ga", "Ga", "Ga", "Ga", "O", "Ga", "O", "Ga", "Ga", "Ga", "O", "O", "O", "O", "O", "O", "Ru", "Ru", "Ru", "Ru", "Ru", "Ru", "Ru", "Ru", "Ru", "Ru", "Ru", "Ru", "Ru", "Ru", "Ru", "Ru", "Ru", "Ru", "Ru", "Ru", "Ru", "Ru", "Ru", "Ru", "Ru", "Ru", "Ru", "Ru", "Ru", "Ru", "Ru", "Ru", "Ru", "Ru", "Ru", "Ru", "Ru", "Ru", "Ru", "Ru", "Ru", "Ru", "Ru", "Ru", "Ru", "Ru", "Ru", "Ru"], "cartesian_positions_angstrom": [[-3.985, 3.841, -16.137], [-0.96, 0.939, -16.133], [1.084, 2.89, -16.112], [0.044, 7.701, -16.113], [3.075, 4.794, -16.114], [-1.96, 5.795, -16.104], [-4.49, 6.264, -15.38], [-0.44, 10.124, -15.378], [-1.44, 3.367, -15.372], [2.584, 7.216, -15.369], [-2.493, 8.209, -15.321], [0.539, 5.304, -15.313], [4.113, 5.736, -13.885], [1.094, 8.672, -13.875], [0.097, 1.899, -13.869], [-2.979, 4.802, -13.864], [-0.978, 6.786, -13.819], [2.054, 3.886, -13.812], [-2.358, 2.285, -13.176], [-5.429, 5.24, -13.148], [-0.56, 4.32, -13.101], [-3.562, 7.222, -13.09], [-1.434, 9.234, -13.094], [1.587, 6.333, -13.072], [-1.514, 1.675, -11.078], [1.437, 7.308, -11.056], [1.604, 1.587, -11.029], [1.421, 10.078, -11.015], [-1.452, 4.32, -10.995], [0.056, 2.924, -10.913], [-1.548, 10.023, -10.978], [-3.081, 3.054, -10.916], [-0.011, 8.656, -10.856], [-1.542, 7.454, -10.862], [1.579, 4.18, -10.846], [3.054, 2.939, -10.724], [4.55, 5.88, -10.119], [-4.571, 5.832, -9.993], [-1.507, 5.857, -9.97], [1.524, 5.794, -9.952], [-0.039, 0.078, -9.038], [3.083, 5.891, -9.014], [-3.056, 2.92, -9.007], [-3.052, 5.82, -8.99], [0.003, 2.874, -8.966], [0.007, 5.865, -8.95], [0.013, 8.718, -8.927], [3.042, 2.883, -8.834], [-1.529, 2.913, -7.922], [1.532, 8.731, -7.874], [1.49, 2.924, -7.841], [-1.489, 8.732, -7.829], [-0.008, 11.563, -7.047], [3.051, 5.752, -7.041], [-3.041, 5.732, -7.029], [-0.005, 5.735, -7.016], [-1.526, 4.512, -7.026], [-4.566, 4.539, -7.024], [1.522, 4.546, -7.01], [4.569, 4.542, -6.986], [4.552, 7.16, -6.914], [1.538, 7.156, -6.904], [-4.574, 7.138, -6.898], [-1.512, 7.135, -6.887], [-3.038, 5.956, -5.07], [-0.003, 0.154, -5.068], [0.002, 5.958, -5.065], [3.04, 5.96, -5.068], [-3.038, 8.578, -4.931], [0.0, 2.77, -4.931], [0.0, 8.578, -4.931], [3.038, 8.578, -4.931], [-1.519, 7.369, -4.864], [1.519, 1.561, -4.864], [1.519, 7.369, -4.864], [-1.519, 1.561, -4.864], [-3.038, 4.38, -4.054], [0.0, 10.188, -4.054], [0.0, 4.38, -4.054], [3.038, 4.38, -4.054], [-1.519, 4.423, -3.02], [-4.557, 4.423, -3.02], [1.519, 4.423, -3.02], [4.557, 4.423, -3.02], [-1.519, 7.234, -2.931], [-4.557, 7.234, -2.931], [1.519, 7.234, -2.931], [4.557, 7.234, -2.931], [0.0, 7.276, -1.897], [-3.038, 7.276, -1.897], [3.038, 7.276, -1.897], [0.0, 1.469, -1.897], [-1.519, 4.288, -1.087], [1.519, 10.096, -1.087], [1.519, 4.288, -1.087], [-1.519, 10.096, -1.087], [0.0, 3.079, -1.02], [-3.038, 3.079, -1.02], [3.038, 3.079, -1.02], [0.0, 8.886, -1.02], [0.0, 5.69, -0.913], [-3.038, 5.69, -0.913], [3.038, 5.69, -0.913], [0.0, 11.498, -0.913], [-1.519, 4.504, 0.913], [-4.557, 4.504, 0.913], [1.519, 4.504, 0.913], [4.557, 4.504, 0.913], [-1.519, 7.116, 1.02], [-4.557, 7.116, 1.02], [1.519, 7.116, 1.02], [4.557, 7.116, 1.02], [0.0, 5.907, 1.087], [-3.038, 5.907, 1.087], [3.038, 5.907, 1.087], [0.0, 0.099, 1.087], [-1.519, 2.918, 1.897], [1.519, 8.726, 1.897], [1.519, 2.918, 1.897], [-1.519, 8.726, 1.897], [0.0, 2.961, 2.931], [-3.038, 2.961, 2.931], [3.038, 2.961, 2.931], [0.0, 8.769, 2.931], [0.0, 5.772, 3.02], [-3.038, 5.772, 3.02], [3.038, 5.772, 3.02], [0.0, 11.58, 3.02], [1.519, 5.814, 4.054], [-1.519, 5.814, 4.054], [4.557, 5.814, 4.054], [-4.557, 5.814, 4.054], [0.0, 2.826, 4.864], [3.038, 8.634, 4.864], [-3.038, 8.634, 4.864], [0.0, 8.634, 4.864], [1.519, 1.616, 4.931], [-1.519, 1.616, 4.931], [-1.519, 7.424, 4.931], [1.519, 7.424, 4.931], [1.52, 4.237, 5.069], [-1.518, 4.237, 5.071], [-1.516, 10.042, 5.067], [1.517, 10.042, 5.064], [-3.041, 3.055, 6.894], [0.013, 3.056, 6.894], [3.036, 3.043, 6.906], [-0.008, 8.837, 6.912], [0.003, 11.455, 7.003], [3.022, 5.644, 7.013], [-0.006, 5.679, 7.017], [-3.021, 5.661, 7.021], [-4.552, 4.451, 7.016], [4.551, 4.443, 7.028], [-1.505, 4.456, 7.043], [1.502, 4.453, 7.046], [3.006, 7.272, 7.836], [0.028, 1.463, 7.839], [-3.018, 7.274, 7.873], [-0.006, 7.272, 7.916], [-1.522, 1.488, 8.835], [1.538, 1.5, 8.922], [1.529, 10.115, 8.95], [1.524, 7.264, 8.965], [-1.537, 10.095, 8.986], [-1.531, 7.302, 9.005], [-1.477, 4.361, 9.02], [1.477, 4.368, 9.039], [0.011, 10.186, 9.962], [-3.034, 4.313, 9.964], [3.023, 4.358, 9.994], [-0.009, 4.406, 10.123], [-0.019, 0.185, 10.808], [-1.502, 1.474, 10.727], [3.098, 8.523, 10.898], [-4.569, 7.191, 10.85], [-1.563, 7.396, 10.915], [1.574, 7.264, 10.91], [-0.027, 2.745, 10.999], [3.125, 5.929, 11.008], [0.065, 8.662, 11.012], [-3.14, 8.613, 11.036], [-3.119, 5.849, 11.03], [0.003, 6.018, 11.058], [-2.982, 4.871, 13.068], [4.025, 5.751, 13.09], [0.078, 1.953, 13.097], [0.944, 8.658, 13.1], [2.159, 3.774, 13.148], [-0.849, 6.626, 13.177], [3.566, 8.226, 13.808], [0.532, 11.126, 13.818], [-1.464, 9.145, 13.864], [1.608, 6.238, 13.865], [-3.468, 7.201, 13.873], [-0.447, 4.27, 13.882], [2.052, 9.642, 15.311], [5.093, 6.738, 15.318], [-1.976, 5.747, 15.368], [0.075, 7.706, 15.374], [1.078, 2.849, 15.376], [3.099, 4.794, 15.381], [-0.446, 10.133, 16.106], [-1.487, 3.324, 16.106], [-4.518, 6.232, 16.108], [2.599, 7.23, 16.112], [0.556, 5.279, 16.132], [-2.467, 8.181, 16.136], [-2.99, 4.792, 17.702], [0.05, 1.889, 17.698], [1.072, 8.676, 17.702], [4.111, 5.77, 17.708], [-0.958, 6.728, 17.704], [2.084, 3.828, 17.7], [0.564, 11.092, 18.462], [3.601, 8.187, 18.463], [-1.462, 9.153, 18.46], [1.575, 6.25, 18.456], [-3.495, 7.213, 18.45], [-0.454, 4.308, 18.448], [2.083, 9.64, 20.033], [5.124, 6.736, 20.032], [0.057, 7.699, 20.026], [3.093, 4.797, 20.025], [-1.974, 5.761, 20.016], [1.064, 2.858, 20.02], [-0.45, 10.117, 20.779], [2.592, 7.217, 20.782], [-2.482, 8.18, 20.771], [0.557, 5.277, 20.775], [-4.498, 6.255, 20.785], [-1.459, 3.35, 20.78]]}, "structure_relaxed_in_r2scan": {"lattice_angstrom": [[6.077, 5.808, 0.0], [-6.077, 5.808, 0.0], [-4.053, 1.914, 38.45]], "species": ["Ru", "Ru", "Ru", "Ru", "Ru", "Ru", "Ru", "Ru", "Ru", "Ru", "Ru", "Ru", "Ru", "Ru", "Ru", "Ru", "Ru", "Ru", "Ru", "Ru", "Ru", "Ru", "Ru", "Ru", "O", "O", "O", "O", "O", "Ga", "O", "Ga", "Ga", "O", "O", "Ga", "Ga", "Ga", "Ga", "Ga", "O", "O", "O", "O", "O", "O", "O", "O", "Ga", "Ga", "Ga", "Ga", "Ga", "Ga", "Ga", "Ga", "O", "O", "O", "O", "O", "O", "O", "O", "O", "O", "O", "O", "O", "O", "O", "O", "Ga", "Ga", "Ga", "Ga", "Ga", "Ga", "Ga", "Ga", "O", "O", "O", "O", "O", "O", "O", "O", "Ga", "Ga", "Ga", "Ga", "Ga", "Ga", "Ga", "Ga", "O", "O", "O", "O", "O", "O", "O", "O", "O", "O", "O", "O", "O", "O", "O", "O", "Ga", "Ga", "Ga", "Ga", "Ga", "Ga", "Ga", "Ga", "O", "O", "O", "O", "O", "O", "O", "O", "Ga", "Ga", "Ga", "Ga", "Ga", "Ga", "Ga", "Ga", "O", "O", "O", "O", "O", "O", "O", "O", "O", "O", "O", "O", "O", "O", "O", "O", "Ga", "Ga", "Ga", "Ga", "Ga", "Ga", "Ga", "Ga", "O", "O", "O", "O", "O", "O", "O", "O", "Ga", "Ga", "Ga", "Ga", "O", "Ga", "O", "Ga", "Ga", "Ga", "O", "O", "O", "O", "O", "O", "Ru", "Ru", "Ru", "Ru", "Ru", "Ru", "Ru", "Ru", "Ru", "Ru", "Ru", "Ru", "Ru", "Ru", "Ru", "Ru", "Ru", "Ru", "Ru", "Ru", "Ru", "Ru", "Ru", "Ru", "Ru", "Ru", "Ru", "Ru", "Ru", "Ru", "Ru", "Ru", "Ru", "Ru", "Ru", "Ru", "Ru", "Ru", "Ru", "Ru", "Ru", "Ru", "Ru", "Ru", "Ru", "Ru", "Ru", "Ru"], "cartesian_positions_angstrom": [[-3.982, 3.842, -16.127], [-0.952, 0.935, -16.129], [1.08, 2.896, -16.103], [0.039, 7.71, -16.097], [3.072, 4.802, -16.102], [-1.963, 5.802, -16.085], [-4.498, 6.277, -15.366], [-0.443, 10.142, -15.369], [-1.454, 3.365, -15.354], [2.581, 7.228, -15.355], [-2.484, 8.216, -15.324], [0.541, 5.302, -15.298], [4.109, 5.753, -13.888], [1.059, 8.676, -13.874], [0.086, 1.91, -13.854], [-2.996, 4.818, -13.858], [-0.991, 6.778, -13.822], [2.072, 3.883, -13.833], [-2.369, 2.297, -13.163], [-5.442, 5.236, -13.119], [-0.594, 4.308, -13.086], [-3.57, 7.224, -13.046], [-1.417, 9.263, -13.077], [1.609, 6.337, -13.056], [-1.524, 1.679, -11.016], [1.44, 7.301, -11.029], [1.613, 1.574, -10.998], [1.406, 10.09, -10.986], [-1.446, 4.325, -10.952], [0.05, 2.904, -10.926], [-1.544, 10.027, -10.942], [-3.071, 3.075, -10.907], [-0.003, 8.65, -10.861], [-1.541, 7.452, -10.841], [1.576, 4.18, -10.849], [3.058, 2.944, -10.73], [4.546, 5.88, -10.09], [-4.575, 5.829, -9.962], [-1.506, 5.864, -9.949], [1.521, 5.784, -9.941], [-0.041, 0.073, -8.989], [3.073, 5.876, -8.975], [-3.058, 2.933, -8.97], [-3.052, 5.826, -8.952], [0.013, 2.875, -8.939], [0.01, 5.857, -8.916], [0.015, 8.713, -8.903], [3.042, 2.892, -8.821], [-1.523, 2.917, -7.923], [1.53, 8.733, -7.865], [1.495, 2.928, -7.838], [-1.49, 8.733, -7.834], [-0.01, 11.559, -7.04], [3.052, 5.745, -7.036], [-3.04, 5.726, -7.021], [-0.003, 5.728, -7.008], [-1.524, 4.506, -6.985], [-4.567, 4.533, -6.978], [1.524, 4.537, -6.96], [4.568, 4.533, -6.95], [4.551, 7.163, -6.885], [1.537, 7.155, -6.871], [-4.572, 7.141, -6.867], [-1.512, 7.137, -6.86], [-3.037, 5.964, -5.041], [-0.004, 0.161, -5.039], [0.001, 5.965, -5.036], [3.041, 5.967, -5.04], [-3.038, 8.578, -4.931], [0.0, 2.77, -4.931], [0.0, 8.578, -4.931], [3.038, 8.578, -4.931], [-1.519, 7.369, -4.864], [1.519, 1.561, -4.864], [1.519, 7.369, -4.864], [-1.519, 1.561, -4.864], [-3.038, 4.38, -4.054], [0.0, 10.188, -4.054], [0.0, 4.38, -4.054], [3.038, 4.38, -4.054], [-1.519, 4.423, -3.02], [-4.557, 4.423, -3.02], [1.519, 4.423, -3.02], [4.557, 4.423, -3.02], [-1.519, 7.234, -2.931], [-4.557, 7.234, -2.931], [1.519, 7.234, -2.931], [4.557, 7.234, -2.931], [0.0, 7.276, -1.897], [-3.038, 7.276, -1.897], [3.038, 7.276, -1.897], [0.0, 1.469, -1.897], [-1.519, 4.288, -1.087], [1.519, 10.096, -1.087], [1.519, 4.288, -1.087], [-1.519, 10.096, -1.087], [0.0, 3.079, -1.02], [-3.038, 3.079, -1.02], [3.038, 3.079, -1.02], [0.0, 8.886, -1.02], [0.0, 5.69, -0.913], [-3.038, 5.69, -0.913], [3.038, 5.69, -0.913], [0.0, 11.498, -0.913], [-1.519, 4.504, 0.913], [-4.557, 4.504, 0.913], [1.519, 4.504, 0.913], [4.557, 4.504, 0.913], [-1.519, 7.116, 1.02], [-4.557, 7.116, 1.02], [1.519, 7.116, 1.02], [4.557, 7.116, 1.02], [0.0, 5.907, 1.087], [-3.038, 5.907, 1.087], [3.038, 5.907, 1.087], [0.0, 0.099, 1.087], [-1.519, 2.918, 1.897], [1.519, 8.726, 1.897], [1.519, 2.918, 1.897], [-1.519, 8.726, 1.897], [0.0, 2.961, 2.931], [-3.038, 2.961, 2.931], [3.038, 2.961, 2.931], [0.0, 8.769, 2.931], [0.0, 5.772, 3.02], [-3.038, 5.772, 3.02], [3.038, 5.772, 3.02], [0.0, 11.58, 3.02], [1.519, 5.814, 4.054], [-1.519, 5.814, 4.054], [4.557, 5.814, 4.054], [-4.557, 5.814, 4.054], [0.0, 2.826, 4.864], [3.038, 8.634, 4.864], [-3.038, 8.634, 4.864], [0.0, 8.634, 4.864], [1.519, 1.616, 4.931], [-1.519, 1.616, 4.931], [-1.519, 7.424, 4.931], [1.519, 7.424, 4.931], [1.518, 4.23, 5.04], [-1.516, 4.229, 5.042], [-1.516, 10.035, 5.038], [1.517, 10.035, 5.035], [-3.04, 3.052, 6.862], [0.012, 3.055, 6.867], [3.037, 3.045, 6.874], [-0.006, 8.837, 6.882], [0.005, 11.467, 6.958], [3.027, 5.654, 6.963], [-0.006, 5.687, 6.981], [-3.02, 5.67, 6.97], [-4.551, 4.457, 7.008], [4.556, 4.45, 7.021], [-1.505, 4.461, 7.038], [1.504, 4.461, 7.039], [3.011, 7.268, 7.834], [0.027, 1.46, 7.843], [-3.021, 7.272, 7.865], [-0.002, 7.272, 7.92], [-1.522, 1.487, 8.823], [1.54, 1.488, 8.901], [1.532, 10.124, 8.916], [1.533, 7.26, 8.941], [-1.532, 10.112, 8.949], [-1.536, 7.314, 8.971], [-1.485, 4.355, 8.979], [1.479, 4.368, 8.989], [0.015, 10.193, 9.945], [-3.036, 4.304, 9.947], [3.022, 4.355, 9.962], [-0.009, 4.405, 10.089], [-0.02, 0.182, 10.797], [-1.498, 1.479, 10.734], [3.097, 8.527, 10.895], [-4.561, 7.187, 10.861], [-1.553, 7.416, 10.91], [1.569, 7.242, 10.923], [-0.023, 2.752, 10.961], [3.134, 5.916, 10.982], [0.075, 8.669, 10.974], [-3.153, 8.628, 11.007], [-3.118, 5.836, 11.011], [-0.003, 6.02, 10.997], [-2.958, 4.868, 13.049], [4.025, 5.747, 13.048], [0.094, 1.981, 13.082], [0.927, 8.639, 13.086], [2.148, 3.764, 13.123], [-0.853, 6.633, 13.163], [3.584, 8.221, 13.83], [0.525, 11.112, 13.825], [-1.475, 9.152, 13.863], [1.601, 6.246, 13.856], [-3.502, 7.198, 13.872], [-0.452, 4.282, 13.887], [2.061, 9.638, 15.304], [5.106, 6.744, 15.323], [-1.981, 5.755, 15.356], [0.066, 7.699, 15.359], [1.072, 2.861, 15.367], [3.094, 4.802, 15.363], [-0.447, 10.136, 16.084], [-1.491, 3.328, 16.103], [-4.522, 6.236, 16.096], [2.597, 7.228, 16.103], [0.566, 5.27, 16.131], [-2.461, 8.18, 16.128], [-2.992, 4.794, 17.69], [0.05, 1.892, 17.688], [1.066, 8.673, 17.686], [4.113, 5.765, 17.69], [-0.961, 6.73, 17.701], [2.082, 3.827, 17.7], [0.563, 11.095, 18.452], [3.598, 8.186, 18.444], [-1.469, 9.152, 18.45], [1.572, 6.248, 18.444], [-3.493, 7.212, 18.446], [-0.452, 4.31, 18.448], [2.082, 9.636, 20.004], [5.118, 6.734, 20.004], [0.057, 7.7, 19.999], [3.093, 4.796, 20.009], [-1.98, 5.761, 20.003], [1.063, 2.862, 20.002], [-0.452, 10.118, 20.752], [2.591, 7.218, 20.754], [-2.484, 8.179, 20.756], [0.554, 5.277, 20.759], [-4.506, 6.253, 20.764], [-1.46, 3.347, 20.762]]}}], "notes_on_the_results": {"notes": ["the valence edge is the highest level on the k-mesh, without spin–orbit coupling, so the gap and the hole barrier may be a little over this method's converged values"]}, "run_times": ["structure search with the learned potential PET-MAD (232 atoms): 1,420 s on 16 vCPUs (AMD EPYC).", "r²SCAN relaxation (232 atoms): 693 s on 16 vCPUs (AMD EPYC).", "r²SCAN single point (232 atoms): 471 s on 60 vCPUs (AMD EPYC)."]}